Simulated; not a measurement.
{"formula": "CaRu2AsP", "space_group": "I4mm", "property": "band gap", "method": {"name": "HSE06, without phonons or spin–orbit coupling", "program": "dft", "known_error": "In our tests HSE06 closed several narrow gaps, of up to 0.3 eV, and an optical one of 0.75 eV. A zero can also be false where the real crystal has a lower symmetry."}, "values": {"band_gap_eV": 0.0}, "structure": {"cell": {"a": 4.104, "c": 10.171}, "sites": [["Ca", "2a", 0, 0, 0], ["Ru", "4b", 0, 0.5, 0.243], ["As", "2a", 0, 0, 0.3704], ["P", "2a", 0, 0, 0.6396]], "relaxed_in": "r²SCAN", "starting_structure": "a calculated one from the Open Quantum Materials Database"}, "ground_state": {"method": "r²SCAN", "program": "dft", "energy_above_hull_meV_per_atom": 0, "band_gap_eV": 0.0, "magnetic_order": "none"}, "run_times": {"this_property": ["HSE06 single point with band energies (5 atoms, 243 k-points, bands at 9 k-points): 1.7 min on 16 vCPUs (AMD EPYC)."]}}